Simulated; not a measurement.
{"formula": "CaNb2O6", "space_group": "Pbcn", "property": "an insulator's onset of absorption, refractive index and limiting solar efficiency", "method": {"name": "an absorption spectrum, starting from the crystal as relaxed in r²SCAN", "program": "dft", "settings": {"gap": "own", "wavelength": 589, "thickness": 500}, "run_in": "r²SCAN", "by_quantity": ["optical gap: r²SCAN with independent particles and r²SCAN's gap, where absorption reaches 1 per μm; by direct transitions alone, 0.12 eV above the indirect gap", "birefringence: r²SCAN with independent particles and r²SCAN's gap, at 589 nm; in size", "birefringence: r²SCAN with independent particles and r²SCAN's gap, at long wavelengths; in size", "electronic permittivity: r²SCAN with independent particles and r²SCAN's gap; a mean over directions", "refractive index: r²SCAN with independent particles and r²SCAN's gap, at 589 nm; a mean over directions", "refractive index: r²SCAN with independent particles and r²SCAN's gap, at long wavelengths; a mean over directions"], "in_general": "Direct transitions are summed as independent particles, usually on r²SCAN's bands, and all are moved by one shift, to the chosen method's least direct gap. Excitons, local fields, phonons and spin–orbit coupling are left out. Abbe numbers are typically a quarter too high, and absorption near the edge is often only half the measured. The DFT code gives the shifted dielectric function and the gap's transitions, from few k-points, since it interpolates by k·p theory. Our own scripts work out the absorption, indices, Kane energy and a film's limiting efficiency under NREL's ASTM G173 spectrum."}, "structure": {"cell": {"a": 15.001, "b": 5.784, "c": 5.218}, "sites": [["Ca", "4c", 0, 0.2221, 0.25], ["Nb", "8d", 0.1651, 0.3138, 0.7009], ["O", "8d", 0.0884, 0.0986, 0.5954], ["O", "8d", 0.0997, 0.4304, 0.9916], ["O", "8d", 0.243, 0.3599, 0.3766]], "relaxed_in": "r²SCAN", "starting_structure": "a measured one from the Crystallography Open Database"}, "values": {"photon_energy_at_which_absorption_reaches_1_per_μm_in_eV": "4.34 (by direct transitions alone, 0.12 eV above the indirect gap)", "height_of_the_onset_of_absorption_above_the_band_gap_in_eV": 0.12, "Kane_energy_of_the_transition_across_the_least_direct_gap_in_eV": null, "spread_of_the_onset_of_absorption_between_polarisations_in_eV": 0.03, "absorption_coefficient_at_589_nm_in_per_μm": 0, "limiting_solar_efficiency_of_a_film_500_nm_thick_in_%": 0, "refractive_index_at_589_nm": 2.28, "refractive_index_at_589_nm_if_that_lies_below_the_direct_gap": 2.28, "long-wave_refractive_index_by_independent_particles": 2.2, "electronic_permittivity_by_independent_particles": 4.85, "birefringence_at_589_nm": 0.094, "birefringence_at_589_nm_if_that_lies_below_the_direct_gap": 0.094, "long-wave_birefringence_by_independent_particles": 0.08, "Abbe_number": 20.3}, "notes_on_the_results": {"notes": ["Optical spectrum by independent particles, in the DFT code with r²SCAN, without excitons, local fields, phonons or spin–orbit coupling. The least direct gap is the same as in r²SCAN, 4.31 eV. The band gap in r²SCAN is 4.22 eV, and without phonons nothing is absorbed between the two.", "The transition across r²SCAN's least direct gap, at Γ, is weak: its Kane energy 2|p|²/m is 0.53 eV, as a mean over polarisations (0.10 along a, 0.00 along b and 1.5 along c). That is summed over the 3 transitions within about 0.03 eV of the lowest. The first one at that point whose mean Kane energy is 1 eV or more lies 0.28 eV higher. But absorption is strong just above that gap, from transitions at other k-points, so this one doesn't describe the edge, which is given no Kane energy.", "Averaged over polarisations, absorption reaches 1 per μm (10⁴ cm⁻¹) at 4.34 eV, which is 0.12 eV above the band gap of 4.22 eV, and 10 per μm at 4.40 eV. At 589 nm (2.10 eV) there is none.", "The polarisations' onsets lie close together: their spread, from where one reaches 1 per μm to where all do, is 0.03 eV.", "Up to 11 eV, the mean ε₂ has peaks of 7.8 at 5.7 eV and 5.7 at 9.0 eV.", "With the ions held, the mean permittivity is 4.85 in the static limit, for a long-wave index of 2.20 and a birefringence of 0.080. At 589 nm the mean refractive index is 2.28 (2.33 along a, 2.24 along b and 2.29 along c), with a birefringence of 0.094. The mean index rises by 0.0633 from 656 to 486 nm, for an Abbe number of 20.3.", "So wide a gap takes little sunlight: a film 500 nm thick would have a limiting efficiency of 0.0%."]}, "run_times": {"this_calculation": ["r²SCAN single point with independent-particle optics, 2 runs (36 atoms, 40 k-points): 87 s (1 k-point for the optics, 120 empty bands) and 22 min (161 empty bands) on 4 vCPUs (AMD EPYC)."]}}